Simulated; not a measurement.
{"formula": "FrPuSbO6", "space_group": "Imma", "property": "magnetic ground state among collinear orders", "method": {"name": "r²SCAN+U (U = 1 eV on Pu)", "program": "dft", "known_error": "Our tests don't give its error for the magnetic order of a compound of Np or Pu, and it can choose the wrong order, or give one to a crystal that really has none."}, "notes": ["The moments are spins alone, and a site's is that within a sphere whose radius is about 0.4 of its atom's shortest bond.", "A label such as O3 counts that element's sites, in the structure's order.", "The values with spin–orbit coupling rest on a further run, with no atom moved and the spins started along c. All the others leave it out. A small change in an actinide's spin doesn't show that the coupling matters little.", "Nearly all the compounds of Fr from which the hull is built are copies of like elements' compounds, so a missing competing phase is likelier than usual.", "The moments on plutonium are the spins alone, without the orbital moment, which opposes the spin and is usually as large or larger. The real moments on plutonium, and their order, may be quite different, or they may vanish.", "With spin–orbit coupling a gap in r²SCAN+U is usually too narrow, so it needn't be nearer the real one than the gap without."], "caution": "Some of these results are doubtful; see the notes after them.", "structure": {"cell": {"a": 7.296, "b": 7.821, "c": 10.748}, "sites": [["Fr", "4e", 0, 0.25, 0.6201], ["Pu", "4a", 0, 0, 0], ["Sb", "4c", 0.25, 0.25, 0.25], ["O", "4e", 0, 0.25, 0.3166], ["O", "4e", 0, 0.25, 0.9305], ["O", "16j", 0.1959, 0.067, 0.1262]], "relaxed_in": "r²SCAN+U (U = 1 eV on Pu)", "starting_structure": "a guess, made by putting other elements into another crystal's structure, with its cell estimated from like compounds, by learned potentials and a fit to DFT's volumes"}, "values": {"magnetic_order": "antiferromagnetic", "kind_of_order_is_decided_in_this_method": true, "net_moment_μB_per_formula_unit": 0.0, "site_moments_μB": {"Pu": [2.13, -2.13], "O3": [0.08, -0.08]}, "with_spin_orbit": {"sizes_of_spin_moments_μB": {"Pu": 1.97}}, "without_it_on_the_same_k_points": {"sizes_of_spin_moments_μB": {"Pu": 2.13}}, "list_of_orders": [{"order": "the ground state's order (spins opposed in all of the Pu–Pu pairs at 3.91 Å, all at 6.50 Å and none at 7.30 Å)", "energy_meV_per_magnetic_atom": -15.9}, {"order": "spins opposed in all of the Pu–Pu pairs at 3.91 Å, half at 6.50 Å and all at 7.30 Å", "energy_meV_per_magnetic_atom": -14.1}, {"order": "spins opposed in all of the Pu–Pu pairs at 3.91 Å, none at 6.50 Å and none at 7.30 Å", "energy_meV_per_magnetic_atom": -13.7}, {"order": "spins opposed in half of the Pu–Pu pairs at 3.91 Å, half at 6.50 Å and none at 7.30 Å", "energy_meV_per_magnetic_atom": -7.3}, {"order": "parallel spins", "energy_meV_per_magnetic_atom": 0}]}, "ground_state": {"method": "r²SCAN+U", "program": "dft", "energy_above_hull_meV_per_atom": 52}, "notes_on_the_results": {"notes": ["By their coarse meshes of k-points, the list's energies can be several meV off.", "Spins are opposed in all of the Pu–Pu pairs at 3.91 Å. The spins form alternating (011) layers, 3.2 Å apart.", "This is the lowest state found from nine collinear starts. The list's distances and energies, per Pu, are from rougher runs with fewer k-points, on the structure relaxed from parallel spins. With the full k-points, and relaxed only where that promised a gain, this state lies 15.9 meV per Pu below parallel spins. Relaxing this order promised next to no gain, so its structure is the one to which the parallel start relaxed. The list leaves out further states, from −7.3 up.", "The electrons with a U may settle in several states, and this is the lowest that a search found in this cell. A run that starts from free atoms' orbitals, with high parallel spins, ends instead in another insulating state. Before DFT's relaxation, which may have begun from a structure that a learned potential had relaxed, that lies 18 meV per atom above the lowest state that a search of the orbitals finds."]}}